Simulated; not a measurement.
{"formula": "Pt7SnSb2", "space_group": "I4/mmm", "property": "orbital make-up of the electronic states", "method": {"name": "r²SCAN, with Löwdin's projections of the states", "program": "our DFT code", "known_error": "In our tests on 61 crystals, our DFT code and VASP agreed within 0.05 eV on a centre and 1 point on a share nine times in ten, but another choice of orbitals often changes a share by 10 to 60% of itself, and typically moves a centre by 0.1 eV, or by 0.3 for an early metal's d and 0.7 for a metal's p."}, "notes": ["Our DFT code projects the states on free atoms' orbitals, made orthogonal by Löwdin's method, and our own script averages over energy, so counts and shares are approximate.", "A shell's centre is the mean energy of the middle 80% of its filled states, over all its element's atoms, and its marks are the means around their 10% and 90% points. Its count includes its share of the bonds, so a formally empty shell has one too.", "Energies are from the Fermi level, and states are counted down to −12 eV, or −17 for Sn 5s, Sn 5p, Sb 5s and Sb 5p. A shell may have gaps between its marks, so its centre is a mean and needn't be a level. Weight in a distant band can pull a mark far out, and the centre too.", "Densities of states are of both spins, and are converged to about 5%, except beside narrow peaks and in dips. Those at the Fermi level are averaged over about 0.1 eV, so beside a steep edge they take in its tail.", "The rest of the states lies in shells that aren't named, such as most elements' outer s, or in no orbital, as between the atoms. Most metals' empty p shells aren't projected on, so their neighbours' counts and shares take in part of that weight.", "These states are calculated without spin–orbit coupling, which would split Pt 5d, Sb 5p and Sn 5p."], "structure": {"cell": {"a": 3.979, "c": 22.882}, "sites": [["Pt", "2a", 0, 0, 0], ["Pt", "4d", 0, 0.5, 0.25], ["Pt", "8g", 0, 0.5, 0.09], ["Sn", "2b", 0, 0, 0.5], ["Sb", "4e", 0, 0, 0.1687]], "relaxed_in": "r²SCAN", "starting_structure": "a calculated one from the Alexandria database"}, "values": {"filled_shells": {"Pt 5d": {"electrons_per_atom": 9.1, "centre_eV": -3.57, "lower_mark_eV": -6.0, "upper_mark_eV": -1.6}, "Sn 5s": {"electrons_per_atom": 1.4, "centre_eV": -8.5, "lower_mark_eV": -10.7, "upper_mark_eV": -1.3}, "Sn 5p": {"electrons_per_atom": 2.6, "centre_eV": -5.32, "lower_mark_eV": -7.7, "upper_mark_eV": -1.4}, "Sb 5s": {"electrons_per_atom": 1.6, "centre_eV": -10.79, "lower_mark_eV": -12.1, "upper_mark_eV": -3.8}, "Sb 5p": {"electrons_per_atom": 3.3, "centre_eV": -4.97, "lower_mark_eV": -7.3, "upper_mark_eV": -1.2}}, "states_at_the_fermi_level_per_eV_per_atom": 0.21, "mean_states_per_eV_per_atom_in_ranges_from_the_fermi_level": {"−1.5 to 0 eV": 0.53, "−0.3 to 0 eV": 0.22, "0 to 0.3 eV": 0.25, "0 to 1.5 eV": 0.43}, "shares_at_the_fermi_level_percent": {"Pt 5d": 55, "Sb 5p": 18, "Sn 5p": 9, "Sb 5s": 3, "Sn 5s": 2, "the rest": 13}, "states_at_the_fermi_level_per_eV_per_atom_of_its_element": {"Pt 5d": 0.16, "Sn 5s": 0.04, "Sn 5p": 0.19, "Sb 5s": 0.028, "Sb 5p": 0.19}}, "ground_state": {"method": "r²SCAN", "program": "our DFT code", "energy_above_hull_meV_per_atom": 15, "magnetic_order": "none"}, "notes_on_the_results": {"notes": ["Within 1.5 eV of the Fermi level the density of states, per eV and atom and averaged over about 0.1 eV, is highest (0.90) at −1.20 eV. Within 1.5 eV of the Fermi level it is lowest (0.20) at −0.05 eV."]}, "run_times": {"this_property": ["Our DFT code, r²SCAN single point with density of states (10 atoms, 9×9×9 k-mesh, 17×17×17 k-mesh for the density of states): 42 s on 16 vCPUs (AMD EPYC)."]}}